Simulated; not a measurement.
{"film": "amorphous In–Ga–Zn oxide (In:Ga:Zn = 5:1:6)", "defect": "one added H", "method": "Plane-wave PAW DFT in VASP 6.6.1, with the potentials In_d, Ga_d_GW, Zn, O and H, at 450 eV, in a periodic amorphous cell of about 72 metal atoms, made self-consistent at the one k-point (¼, ¼, ¼). Each run begins with a rough one in PBEsol, which in a charged cell gives a BRMIX warning, as it starts from neutral atoms. Every run is a single point at a structure that r²SCAN relaxed in our DFT code, in a cell that a learned potential had quenched. A defect's structure is a minimum from a search about one site. It needn't be the lowest there, nor its charge the stable one. The cell has one defect for about 100 O, and a uniform background cancels any charge. Its O are matched to the perfect film's by the least movement, which also names any vacant site, and a distance from the defect is from the nearest of that site and its H. r²SCAN and LAK are meta-GGAs, and HSE06 is a screened hybrid. A shift is a core electron's binding energy, as XPS sees it, less its element's mean in the perfect cell. An initial-state shift has no hole, and is that of the depth of r²SCAN's 1s level, for the metals too. A shift with the hole comes from the cost in total energy of taking an electron from one atom's O 1s, In 3d, Ga 2p or Zn 2p shell and out of the cell, while the valence electrons relax, without spin, and the atoms and the other core electrons are held. That cost less the 1s level's depth is set against its mean over eight O, or two atoms of that metal, drawn at random from the perfect cell, and the difference is added to the initial-state shift. A defect's cell is aligned with the perfect one on the levels of the half of the atoms that lie furthest from the defect. The atoms described are any hydroxyl's O, the nearest metal to any H on metal and, where electrons are trapped, the nearby metal or pair of metals whose spheres gain most s electrons in r²SCAN. Beside an H, those must also match the metals that hold the electrons in our DFT code. If that leaves no O or no metal, the most changed one is added, which is that within 4 Å whose 1s level the defect moves most, up or down. In, Ga and Zn count as bonded to O within 2.65, 2.35 and 2.5 Å, and to H within 2.45, 2.2 and 2.25, and H to O within 1.3.", "film's_making": "The film is modelled by 7 cubic, periodic and stoichiometric cells of 162 atoms, with no surface and no hydrogen of their own. A learned potential cooled each from a melt, at 10 K/ps from 1,900 to 700 K, at no pressure. 1 more of this film's cells was dropped for beginning to crystallise. r²SCAN relaxed the cells to zero pressure, though a cube keeps a shear stress of about 1 GPa, and aged them: it put a vacancy (neutral, and +2) or a proton at each O, or a hydride beside each metal atom, relaxed, undid that and relaxed again, and kept any form that was over 0.04 eV lower with no O–O or metal–metal bond. A wider search can still find lower ones. A sputtered or ALD film isn't made so, and its structure may differ.", "known_errors": "An initial-state shift can have the wrong sign beside a defect: in our first 450 or so defects, r²SCAN's hole added 0.4 to 1.0 eV at a hydroxyl, and took 0.3 to 1.0 eV from a metal with trapped electrons, 0.2 ± 0.1 from a hydride's metal and 0.1 ± 0.2 from an O beside a vacancy. Beside a charged defect that was alone, with no free carriers, the shifts would be roughly 0.2 eV higher for each positive charge and lower for each negative one, which can be 100% of them, and that isn't added. The few drawn atoms leave the zero of the shifts with a hole unsure by about 0.04 eV, or 8% of a shift of 0.5 eV. In five defects' cells, a cutoff of 600 eV or four k-points moved r²SCAN's shifts by at most 0.01 eV, or 2% of their mean size. Between gases, such shifts were within about 5% of those of PySCF with all electrons, though each metal had only two or three gases. No larger cell was tried, and no second code has repeated a film.", "lab_check": "Against hydroxyls' measured O 1s shifts in eight crystalline hydroxides and oxyhydroxides, r²SCAN's were 14% (0.16 eV) off on average, mostly too small, which passes our bar of 25%. LAK's and HSE06's were 12% off. In amorphous InGaZnO₄, ZnGa₂O₄ and ZnAl₂O₄, seven separations of O 1s from a metal's line, less the same in that metal's own oxide, were 92% (0.23 eV) off in r²SCAN, which misses that bar, though the sources themselves scatter by 0.1 to 0.3 eV. The shifts of metal–metal bonds in GaSe and InSe had the right sign and were 33% too small, but are too few for a test. No shift at a vacancy or a hydride was checked.", "series": "XPS shifts: added H atoms in amorphous In–Ga–Zn oxide (In:Ga:Zn = 5:1:6)", "cell": {"name": "cell 1, site 138", "atoms_with_no_defect": "In30 Ga6 Zn36 O90", "side_Å": 12.66, "film's_density_g/cm³": 6.14}, "charge": "−1", "hydrogen_is": "H on metal", "atoms_within_4_Å_of_the_defect_or_described_below,_by_their_numbers_in_this_cell,_xyz_in_Å": "H 162: 0.00 0.00 0.00; Ga 30: -0.57 0.39 1.43; Ga 32: 0.16 -2.19 -1.01; Zn 56: -2.00 0.18 -1.35; O 154: -0.60 -0.95 -2.17; O 157: -2.38 -0.18 0.56; O 124: 1.35 0.98 1.85; O 159: 1.08 -2.28 0.60; Zn 46: 2.18 1.95 0.30; O 161: -1.06 2.25 1.67; O 135: 1.95 1.71 -1.57; O 111: -1.63 2.14 -1.45; In 21: 2.51 -0.92 1.69; O 138: -0.84 -0.35 3.10; Zn 69: 0.28 2.59 -1.99; Zn 53: -2.61 -2.12 0.49; O 147: -1.55 -3.01 -0.90; O 112: 3.55 -0.37 -0.09; Ga 34: -2.02 2.95 0.18; Zn 60: 3.28 0.36 -2.05; Zn 59: -0.22 -0.18 -3.94", "about_this_form": ["This form came from a search for H on metal, which usually isn't the lowest at this charge: in r²SCAN a hydroxyl beside a metal–metal bond is often lower."], "atoms": [{"line": "O 1s of atom 157", "is": "the most changed O within 4 Å", "neighbours_(and_how_many_O_each_metal_has)": "Zn at 1.95 Å (4 O), Zn at 1.97 Å (4 O), Zn at 1.99 Å (4 O), Ga at 2.10 Å (4 O)", "from_the_defect_Å": 2.45, "in_the_perfect_film": "Ga at 1.88 Å (4 O), Zn at 2.00 Å (4 O), Zn at 2.01 Å (4 O), Zn at 2.18 Å (4 O)", "moved_from_there_Å": 0.31, "initial-state_shift_in_r²SCAN_eV": 0.08, "of_which_the_change_from_the_perfect_film_eV": -0.7, "shift_with_the_hole_eV": {"r²SCAN": 0.1, "LAK": 0.07, "HSE06": 0.07}}, {"line": "Ga 2p of atom 30", "is": "the nearest metal to an H on metal", "neighbours": "O at 1.85, 1.94, 2.05 and 2.10 Å; H at 1.59 Å; nearest metal Zn at 3.14 Å", "from_the_defect_Å": 1.59, "in_the_perfect_film": "O at 1.81, 1.85, 1.88 and 1.90 Å; nearest metal Zn at 3.08 Å", "moved_from_there_Å": 0.28, "initial-state_shift_in_r²SCAN_eV": -0.18, "of_which_the_change_from_the_perfect_film_eV": -0.29, "shift_with_the_hole_eV": {"r²SCAN": -0.35, "LAK": -0.33, "HSE06": -0.38}}], "other_atoms_within_4_Å": {"columns": "the atom (and its neighbours), its distance from the defect in Å, its initial-state shift in r²SCAN, and the change in that from the perfect film, in eV", "rows": ["Ga 32 (4 O) 2.41 0.03 0.20", "Zn 56 (4 O) 2.42 0.04 -0.05", "O 154 (InGaZn2, was GaZn2) 2.44 0.02 0.17", "O 124 (In2GaZn, was InGaZn) 2.49 -0.10 -0.31", "O 159 (In2Ga) 2.59 0.27 0.01", "Zn 46 (4 O) 2.93 0.05 0.08", "O 161 (InGa2Zn) 3.00 0.60 -0.20", "O 135 (Zn4) 3.03 -0.44 0.04", "O 111 (GaZn3) 3.06 1.00 -0.07", "In 21 (6 O) 3.16 0.33 0.27", "O 138 (InGaZn) 3.23 -0.23 -0.08", "Zn 69 (4 O) 3.28 0.10 0.03", "Zn 53 (4 O) 3.40 -0.10 -0.23", "O 147 (InGaZn2) 3.51 0.37 -0.14", "O 112 (In2Zn2) 3.57 -0.04 0.23", "Ga 34 (4 O) 3.58 0.22 -0.10", "Zn 60 (5 O) 3.88 -0.06 0.13", "Zn 59 (4 O) 3.96 -0.41 0.11"]}, "initial-state_shifts_in_r²SCAN_of_the_cell's_90_O": {"mean_change_from_the_perfect_film_of_the_10_within_4_Å_eV": -0.1, "greatest_eV": {"here": 1.0, "at_the_same_sites_in_the_perfect_film": 1.07}, "number_over_+0.8_eV": {"here": 1, "at_the_same_sites_in_the_perfect_film": 1}}, "rough_addition_to_the_shifts_beside_the_defect_if_it_were_alone,_with_no_background_or_free_carriers,_as_a_point_charge_in_the_film's_calculated_static_permittivity_eV": -0.19, "mean_seconds_for_one_hole_on_16_vCPUs,_with_the_last_two_starting_from_r²SCAN's_orbitals": {"the start in PBEsol": 296, "r²SCAN": 486, "LAK": 586, "HSE06": 2924}, "run_times": ["r²SCAN ground state, with core levels and field gradients, in VASP, 2 runs (162 to 163 atoms): 661 to 756 s each on 16 vCPUs (AMD EPYC, Intel Xeon).", "single points with a core hole in r²SCAN, then LAK, then HSE06, in VASP, 2 runs (163 atoms): 4,179 to 4,411 s each on 16 vCPUs (AMD EPYC).", "LAK ground state, with core levels and field gradients, in VASP (163 atoms): 1,006 s on 16 vCPUs (AMD EPYC).", "HSE06 ground state, with core levels and field gradients, in VASP (163 atoms): 3,844 s on 16 vCPUs (AMD EPYC)."]}